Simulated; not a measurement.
{"formula": "PbBe2(BO3)2", "space_group": "P-1", "property": "refractive index and optical absorption", "method": {"name": "r²SCAN by independent particles, moved to HSE06's gap, without excitons, local fields, phonons or spin–orbit coupling", "program": "dft", "known_error": "In our tests on 54 crystals with direct gaps over 1.2 eV, it missed the refractive index measured below the gap by 3% on average, while Abbe numbers were about a quarter too high, and absorption near the edge was often only half the measured."}, "notes": ["If p, d or f levels of Pb form a band edge, spin–orbit coupling mixes them, which can brighten a weak or forbidden transition, though not one that parity forbids, and can shrink the spread between polarisations.", "The onsets share the error of HSE06's gap. In our tests on 56 compounds of Tl, Pb or Bi, HSE06 without spin–orbit coupling missed the measured gap by 0.5 eV on average, and was usually too wide.", "Coordinates of k are in the reciprocal axes of the conventional cell.", "The remaining notes are on the crystal's structure and ground state.", "The gap in r²SCAN is typically 20 to 30% too narrow, by our tests.", "With spin–orbit coupling a gap in r²SCAN is usually too narrow, so it needn't be nearer the real one than the gap without."], "caution": "Some of these results are doubtful; see the notes after them.", "values": {"refractive_index_at_long_wavelengths": 1.82, "electronic_permittivity": 3.31, "refractive_index_at_589_nm": 1.85, "refractive_index_at_589_nm_by_polarisation": {"at 44° from c": 1.82, "at 57° from b": 1.86, "at 40° from a": 1.87}, "birefringence_at_long_wavelengths": 0.051, "birefringence_at_589_nm": 0.054, "abbe_number": 40, "onset_of_direct_absorption_at_1_per_μm_eV": 5.25, "onset_above_band_gap_eV": 0.36, "onset_of_direct_absorption_at_10_per_μm_eV": 5.36, "direct_absorption_at_589_nm_per_μm": 0, "efficiency_of_an_ideal_solar_cell_0.5_μm_thick_by_direct_absorption_percent": 0.0}, "structure": {"cell": {"a": 4.701, "b": 4.698, "c": 6.214, "alpha": 83.79, "beta": 73.39, "gamma": 61.58}, "sites": [["Pb", "1a", 0, 0, 0], ["Be", "2i", 0.4199, 0.3526, 0.6406], ["B", "2i", 0.2582, 0.2869, 0.2933], ["O", "2i", 0.0265, 0.4695, 0.7501], ["O", "2i", 0.3486, 0.9702, 0.2585], ["O", "2i", 0.4853, 0.3523, 0.3561]], "relaxed_in": "r²SCAN", "starting_structure": "a calculated one from the Alexandria database"}, "ground_state": {"method": "r²SCAN", "program": "dft", "energy_above_hull_meV_per_atom": 61, "magnetic_order": "none"}, "notes_on_the_results": {"notes": ["Every transition is moved up by 0.92 eV, which makes the least direct gap 5.25 eV, as in HSE06. The band gap in HSE06 is 4.89 eV, and without phonons nothing is absorbed between the two.", "The transition across r²SCAN's least direct gap, at the zone-boundary point k = (0.5, 0, 0.5), is weak: its Kane energy 2|p|²/m is 0.56 eV, as a mean over polarisations. The first transition at that point whose mean Kane energy is 1 eV or more lies 2.11 eV higher.", "Some polarisation reaches 1 per μm at 5.25 eV, and at 5.52 eV all of them do, a spread of 0.26 eV. The first polarisation lies at 36° from a and the last at 26° from c, 90° apart.", "Up to 12 eV, the mean ε₂, smoothed by 0.1 eV, has peaks of 4.1 at 7.3 eV and 4.2 at 8.6 eV.", "Spin–orbit coupling, which is left out, narrows the least direct gap by 0.39 eV, and may move the onsets by as much."]}, "run_times": {"this_property": ["HSE06 single point with band energies (11 atoms, 48 k-points, bands at 5 k-points): 12 s on 16 vCPUs (Intel Xeon).", "r²SCAN single point with independent-particle optics (11 atoms, 144 k-points, 72-point k-mesh for the optics, 59 bands, k·p interpolation between the k-points): 46 s on 4 vCPUs (Intel Xeon).", "r²SCAN single point with independent-particle optics (11 atoms, 144 k-points, 1 k-point for the optics, 18 empty bands): 26 s on 4 vCPUs (Intel Xeon).", "Together these used 8.0 vCPU-minutes."]}}